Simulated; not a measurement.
{"formula": "CoFe2F8", "space_group": "I-42m", "property": "effective masses", "method": {"name": "r²SCAN+U without spin–orbit coupling or phonons, as the bare bands' conductivity masses, averaged over each edge's carriers at 300 K", "program": "The DFT code and BoltzTraP2 26.3.1"}, "notes": ["A carrier's mass is the harmonic mean over directions.", "The distance to the next band is the least at one k-point, among the states within 0.1 eV of the edge.", "The moments are held in their order, which a real crystal may have lost at 300 K. Another order, even of nearly the same energy, can halve or double a heavy mass.", "Values are capped at 50 mₑ. A heavier mass is only rough, and the interpolation's noise can make it far too light.", "These masses can depend strongly on the U, and with the same U two codes differed by a quarter in one of our tests. Real carriers in such a crystal may hop as small polarons, which are left out.", "The remaining notes are on the crystal's structure and ground state.", "In our tests on five chlorides and bromides, the gap in r²SCAN with a U was up to 1.5 eV too narrow. We have tested no fluoride, whose gap may be several eV too narrow.", "r²SCAN+U can choose the wrong magnetic order, or give one to a crystal that really has none."], "caution": "Some of these results are doubtful; see the notes after them.", "values": {"electron_mass_mₑ": "over 50", "electron_masses_by_direction_mₑ": {"in the ab plane": "over 50", "along c": "over 50"}, "electron_density_of_states_mass_mₑ": 48, "effective_density_of_conduction_states_at_300_K_per_cm3": 8.3e+21, "distance_to_the_next_conduction_band_of_its_spin_eV": 0.0, "hole_mass_mₑ": "over 50", "hole_masses_by_direction_mₑ": {"in the ab plane": "over 50", "along c": "over 50"}, "hole_density_of_states_mass_mₑ": 23, "effective_density_of_valence_states_at_300_K_per_cm3": 2.7e+21, "distance_to_the_next_valence_band_of_its_spin_eV": 0.06}, "structure": {"cell": {"a": 4.654, "c": 11.255}, "sites": [["Co", "2a", 0, 0, 0], ["Fe", "4e", 0, 0, 0.3227], ["F", "8i", 0.2052, 0.2052, 0.1904], ["F", "8i", 0.223, 0.223, 0.4289]], "relaxed_in": "r²SCAN+U (U = 2.3 eV on Co and 2.5 eV on Fe)", "starting_structure": "a calculated one from the Open Quantum Materials Database"}, "ground_state": {"method": "r²SCAN+U", "program": "dft", "energy_above_hull_meV_per_atom": 68, "magnetic_order": "antiferromagnetic"}, "notes_on_the_results": {"notes": ["Electrons: 65 mₑ in the ab plane and 1100 along c, with a harmonic mean of 94. Their density-of-states mass, with all bands and valleys, is 48.0 mₑ. At the edge's own wavevector, the next band of its spin lies 0.02 eV higher. Among the states within 0.1 eV of the edge, that vertical distance falls to zero.", "Holes: 84 mₑ in the ab plane and over 100000 along c, with a harmonic mean of 130. Their density-of-states mass, with all bands and valleys, is 22.7 mₑ. At the edge's own wavevector, the next band of its spin lies 0.17 eV lower. Among the states within 0.1 eV of the edge, that vertical distance falls to about 0.06 eV.", "The magnetic cell is twice as large as the crystal's primitive cell. That folds the bands, so the next band can be the same one, brought from another wavevector.", "The remaining notes are on the crystal's structure and ground state.", "The crystal's relaxation began in space group I-4 with 11 atoms in the primitive cell, and ended within 0.03 Å of the higher symmetry of space group I-42m."], "on_the_method": {"known_error": "We have no test on magnets or on bands as narrow as its electrons' and holes', whose masses depend strongly on the functional and the U, and whose real carriers often hop as small polarons."}}, "run_times": {"this_property": ["r²SCAN+U single point with band energies, 5 runs (22 atoms, 192 k-points, spin-polarised): from 14 s (bands at 1 k-point) to 2.0 min (bands at 320 k-points) on 16 vCPUs (AMD EPYC), summing to 4.8 min.", "BoltzTraP2, band interpolation and Boltzmann transport (22 atoms, 16 bands, 59 irreducible k-points): 6 s on 4 vCPUs (Intel Xeon).", "Together these used 77 vCPU-minutes."]}}